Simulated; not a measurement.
{"formula": "Ta3MnRu4", "space_group": "Pmmm", "property": "orbital make-up of the electronic states", "method": {"name": "r²SCAN, with Löwdin's projections of the states", "program": "our DFT code", "known_error": "In our tests on 61 crystals, our DFT code and VASP agreed within 0.05 eV on a centre and 1 point on a share nine times in ten, but another choice of orbitals often changes a share by 10 to 60% of itself, and typically moves a centre by 0.1 eV, or by 0.3 for an early metal's d and 0.7 for a metal's p."}, "notes": ["Our DFT code projects the states on free atoms' orbitals, made orthogonal by Löwdin's method, and our own script averages over energy, so counts and shares are approximate.", "A shell's centre is the mean energy of the middle 80% of its filled states, over all its element's atoms, and its marks are the means around their 10% and 90% points. Its count includes its share of the bonds, so a formally empty shell has one too.", "Energies are from the Fermi level, and states are counted down to −12 eV, or −17 for Ta 5d. A shell may have gaps between its marks, so its centre is a mean and needn't be a level. Weight in a distant band can pull a mark far out, and the centre too.", "Densities of states are of both spins, and are converged to about 5%, except beside narrow peaks and in dips. Those at the Fermi level are averaged over about 0.1 eV, so beside a steep edge they take in its tail.", "The rest of the states lies in shells that aren't named, such as most elements' outer s, or in no orbital, as between the atoms. Most metals' empty p shells aren't projected on, so their neighbours' counts and shares take in part of that weight.", "These states are calculated without spin–orbit coupling, which would split Ta 5d.", "The remaining notes are on the crystal's structure and ground state.", "r²SCAN can give a metal moments that are too large, or that the real one lacks, and can choose the wrong order."], "structure": {"cell": {"a": 3.196, "b": 4.386, "c": 8.735}, "sites": [["Ta", "1a", 0, 0, 0], ["Ta", "2r", 0, 0.5, 0.2614], ["Mn", "1c", 0, 0, 0.5], ["Ru", "1f", 0.5, 0.5, 0], ["Ru", "1h", 0.5, 0.5, 0.5], ["Ru", "2s", 0.5, 0, 0.2455]], "relaxed_in": "r²SCAN", "starting_structure": "a calculated one from the Alexandria database"}, "values": {"filled_shells": {"Ta 5d": {"electrons_per_atom": 3.8, "centre_eV": -3.84, "lower_mark_eV": -5.7, "upper_mark_eV": -1.4}, "Mn 3d": {"electrons_per_atom": 5.5, "centre_eV": -3.17, "lower_mark_eV": -5.0, "upper_mark_eV": -1.4}, "Ru 4d": {"electrons_per_atom": 7.4, "centre_eV": -3.51, "lower_mark_eV": -5.5, "upper_mark_eV": -1.6}}, "states_at_the_fermi_level_per_eV_per_atom": 0.4, "mean_states_per_eV_per_atom_in_ranges_from_the_fermi_level": {"−1.5 to 0 eV": 0.4, "−0.3 to 0 eV": 0.31, "0 to 0.3 eV": 0.66, "0 to 1.5 eV": 1.22}, "shares_at_the_fermi_level_percent": {"Ru 4d": 49, "Ta 5d": 38, "Mn 3d": 4, "the rest": 8}, "states_at_the_fermi_level_per_eV_per_atom_of_its_element": {"Ta 5d": 0.41, "Mn 3d": 0.14, "Ru 4d": 0.4}}, "ground_state": {"method": "r²SCAN", "program": "our DFT code", "energy_above_hull_meV_per_atom": 5, "magnetic_order": "ferrimagnetic", "kind_of_order_is_decided_in_this_method": false}, "notes_on_the_results": {"notes": ["Within 1.5 eV of the Fermi level the density of states, per eV and atom and averaged over about 0.1 eV, is highest (1.53) at +1.00 eV. Within 1.5 eV of the Fermi level it is lowest (0.28) at −0.35 eV."]}, "run_times": {"this_property": ["Our DFT code, r²SCAN single point with density of states (16 atoms, 264 k-points, 1,260-point k-mesh for the density of states, spin-polarised): 2.0 min on 16 vCPUs (AMD EPYC)."]}}